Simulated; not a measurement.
{"fragment": "H2", "formula": "H2", "covered_by": "PhEt*, 4 in the cell, or 2.3 a nm²", "abbreviations": {"PhEt": "ethylbenzene, C8H10"}, "face": "Mo(110)", "about": "Part of a network of reactions for the thermal atomic layer deposition of Mo on itself. The slab was cut from the crystal at rev-vdW-DF2's lattice (a = 3.149 Å), and is 6.7 Å thick, with its lowest 50% of atoms held. In rev-vdW-DF2's tests of this slab with Cl, CO and an adatom, a finer k-mesh than the energies' moved an energy of adsorption by up to 0.03 eV (1.5%), a wider cell (where the site was the same) by 0.02 eV (0.8%), and more held layers by 0.02 eV (0.9%), where the percentages are of those energies' mean size. ", "method": "Plane-wave PAW DFT in our DFT code. rev-vdW-DF2 made the structures and vibrations, from starts that learned potentials proposed, and r²SCAN+rVV10, optB88-vdW and RPBE are single points on those structures. optB88-vdW is close kin to rev-vdW-DF2, so their agreement shows little. RPBE has no dispersion, so it binds large fragments too weakly, to the slab and to each other. A star marks what is adsorbed. Energies are electronic, with no zero-point energy unless they say so. PET-MAD ran with D3 dispersion. The slab is Mo100, with its lowest 50 atoms held, in a cell of 1.75 nm² by 25 Å, with a dipole correction. Its k-mesh is 2×2 shifted for structures and 3×3 for energies, which are extrapolated from a Gaussian smearing of 0.2 eV. Each energy had a search for lower electronic states. rev-vdW-DF2's also tested for a magnet, and the other methods have spin only where it found one. In a bond or a structure the slab's atoms are marked (s) and the layer's (l), and z is from the slab's highest atom under the layer alone. Atoms count as bonded within 1.22 times the sum of their covalent radii plus 0.1 Å, and hollows of different stacking aren't told apart. Wavenumbers are with the slab held still, so by the reduced mass the stretch of a bond to one of its atoms is too low, by up to about half where that atom is much the lighter. The layer is held still too, so the stretch of a heavy atom's bond to one of its light atoms can be several times too low. The layer's copies are spectators, and whatever the equation names is added to them. Every structure has that same count, which stay whole on the slab but are arranged anew, and its energy is taken against the layer alone, as its own search arranged it, which needn't be the lowest way. What is added can squeeze the spectators into the rest of a small cell, which can cost more than on a wide face at this coverage. Only a metal atom that is added, bare or in a complex, may bond to spectators, and not if one of its ligands is their like. Any other bond to one counts as another species, and so as another step. Whether such a layer would form, or last at a process's temperature, isn't tested here.", "the_layer_alone_in_rev-vdW-DF2": {"copies_by_their_bonds": {"C to 1 Mo (×4); C to 2 Mo; C to 3 Mo; H to 1 Mo": 1, "C to 1 Mo (×3); C to 2 Mo (×2); C to 3 Mo": 1, "C to 1 Mo (×3); C to 2 Mo (×3)": 1, "C to 1 Mo (×2); C to 2 Mo (×4)": 1}}, "known_errors": ["Against 9 binding energies of H, O and small molecules on Ru, Rh and Ir, derived from measurements, the mean absolute error was 0.33 eV (29% of the mean size) in rev-vdW-DF2, 0.49 (43%) in r²SCAN+rVV10, 0.33 (29%) in optB88-vdW and 0.29 (25%) in RPBE. In rev-vdW-DF2, all of them were too strong. RPBE's error is mostly that of NH₃ and two alkanes, which it binds too weakly or not at all. In rev-vdW-DF2, 7 differences between them of over 0.2 eV (0.61 on average) were 25% off, and 100% had the right sign. So rev-vdW-DF2 missed our pass mark (0.2 eV and 25%, with differences under 50% off and 85% right in sign). Trends between faces are barely tested. No measured case had a halogen, a precursor or a large ligand, or was on Mo or a compound.", "That check is of clean faces. Among spectators only two values were checked, water's binding among O on Ru and CO's barrier to burning among O on Rh (with 0.44 of a layer, against the measured 0.5), and the mean absolute error was 0.18 eV (20% of the mean size) in rev-vdW-DF2, 0.33 (37%) in r²SCAN+rVV10, 0.18 (21%) in optB88-vdW and 0.27 (30%) in RPBE. These are too few for a pass.", "A lower arrangement may exist. A fragment that is no step's reactant has seldom had such a start.", "Of 161 random states and tops on covered faces, a search twice as long from another seed found one lower by over 0.1 eV for 29 (18%), by 1.12 eV at most, and only a higher one for 25. It found one for 1 of the 2 that had none.", "In 14 random cases with no spin in the narrower cells, VASP's r²SCAN+rVV10 gave the saddles' heights over their two ends within 0.008 eV of this program's on average (1.0% of their mean size), and 0.04 eV at worst."], "search": "The learned potential PET-MAD relaxed 56 starts, and then 32 changes to the lowest. The starts brought the free molecule down onto the layer or into a hole in it, or took its poses from the clean face, so a lower form may lie behind a barrier. Some were set aside, as it broke up (8 starts). Another learned potential relaxed the lowest again. DFT relaxed 5 of the proposed structures.", "reaction": "H2(g) → H2*", "its_energy_eV": {"covered": {"rev-vdW-DF2": -0.42, "r²SCAN+rVV10": -0.53, "optB88-vdW": -0.38, "RPBE": -0.2, "range": "0.33 eV, 86% of their mean size (0.15 eV without RPBE)", "signs": "agree"}, "clean": {"rev-vdW-DF2": -0.4, "r²SCAN+rVV10": -0.49, "optB88-vdW": -0.35, "RPBE": -0.21}}, "rise_from_the_clean_face_eV": {"rev-vdW-DF2": -0.02, "r²SCAN+rVV10": -0.03, "optB88-vdW": -0.03, "RPBE": 0.01, "range": "0.04 eV, of values near zero (0.01 eV without RPBE)", "signs": "too near zero to tell"}, "in_rev-vdW-DF2": {"bonded": "H to 1 Mo (×2)", "bonded_on_the_clean_face": "H to 1 Mo (×2)", "bonds_to_the_slab_Å": {"H1–Mo(s)": [1.88], "H2–Mo(s)": [1.88]}, "own_bonds_Å": {"H1–H2": 0.9}, "bader_charge_e": -0.21, "bader_charges_e": {"H1": -0.11, "H2": -0.1}, "work_function_eV": {"the_layer_alone": 3.38, "with_it": 3.42}, "wavenumbers_cm-1": "197 351 439 814 1552 2236", "to_the_nearest_spectators_Å": ["H2–H(l) 2.26", "H1–H(l) 2.46", "H2–H(l) 2.71"], "structure_Å": "H1 0.00 0.00 1.72; H2 -0.87 0.23 1.68; Mo(s) -0.33 0.19 -0.12; H(l) -1.21 2.43 2.04; H(l) 2.30 -0.35 2.52; H(l) -1.31 -2.27 2.61"}, "notes": ["Some of the clean face's values are from a cell of another width."], "doubts": ["Some of these results are doubtful; see the notes after them."], "notes_on_the_results": {"doubts": ["On PET-MAD 8 of 56 starts of H2* broke up, so it may split where it reaches the slab, as most of those starts put it in a ready hole in the layer. Its state is only the lowest that stayed whole.", "On PET-MAD 17 of 40 starts of H2* on the clean face broke up, so it may split as it lands. Its state is only the lowest that stayed whole."]}, "run_times": ["a search for a fragment's layers with the learned potential PET-MAD (226 atoms): 3,383 s on 16 vCPUs (AMD EPYC).", "anneals by molecular dynamics, and relaxations with a learned potential, and not DFT (172 atoms): 157 s on one shared H100.", "relaxations with a learned potential, and not DFT, 2 runs (172 to 174 atoms): 3 s each on one shared H100.", "rev-vdW-DF2 relaxation of a slab in our DFT code, 9 runs (172 to 174 atoms): 369 to 5,689 s each on 16 vCPUs (AMD EPYC, Intel Xeon).", "a run of our DFT code that needed more memory, 4 runs (172 to 174 atoms): 182 to 446 s each on 16 vCPUs (AMD EPYC).", "rev-vdW-DF2 single point on a slab in our DFT code, with a search for lower electronic states, 4 runs (172 to 174 atoms): 297 to 572 s each on 32 vCPUs (AMD EPYC, Intel Xeon).", "a search for a fragment's poses with the learned potential PET-MAD (102 atoms): 205 s on 16 vCPUs (AMD EPYC).", "a search for a fragment's poses among spectators with the learned potential PET-MAD (174 atoms): 1,551 s on 16 vCPUs (Intel Xeon).", "r²SCAN+rVV10 single point on a slab in our DFT code, with a search for lower electronic states, 4 runs (172 to 174 atoms): 305 to 457 s each on 16 vCPUs (AMD EPYC, Intel Xeon).", "optB88-vdW single point on a slab in our DFT code, with a search for lower electronic states, 4 runs (172 to 174 atoms): 125 to 200 s each on 16 vCPUs (AMD EPYC).", "RPBE single point on a slab in our DFT code, with a search for lower electronic states, 4 runs (172 to 174 atoms): 103 to 368 s each on 16 vCPUs (AMD EPYC, Intel Xeon).", "rev-vdW-DF2 single point on a slab in our DFT code, with a search for lower electronic states, 2 runs (172 atoms): 89 to 110 s each on 16 vCPUs (Intel Xeon).", "rev-vdW-DF2 force constants of an adsorbate by finite differences in our DFT code (174 atoms): 414 s on 16 vCPUs (AMD EPYC).", "rev-vdW-DF2 relaxation with a molecule's height held in our DFT code, with the learned potential PET-MAD choosing the steps (174 atoms): 355 s on 16 vCPUs (AMD EPYC)."]}